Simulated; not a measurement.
{"material": "amorphous SiO₂/largely crystalline HfO₂ with an oxide layer of 50% Ce and 50% Sn", "family": "dipole layers between amorphous silica and largely crystalline hafnia", "design": {"dopant": "Sn", "codopant": "Ce", "share": 50}, "added_cations_1e14_per_cm2": {"Ce": 3.63, "Sn": 3.63}, "method": "Learned potentials made this structure. NEP89 quenched the two films, and PET-MAD relaxed them, and then, with every mass set to 25 u, melted the middle of the stack at 5000 K, held it at 3200 K for 4.5 ps, cooled it to 1400 K in 9 ps and then to 100 K, and relaxed it. r²SCAN at 500 eV (PAW, Γ point, dipole correction) then relaxed it for up to 12 steps, towards 0.12 eV/Å. Atoms tagged 0 stayed where the potentials put them, and those tagged 2 moved as one body. The undoped stacks' and crystalline oxides' values were calculated beforehand in the DFT code, with the same PAW files. A threshold shift is the vacuum step of a blank, which is the same stack with a layer of HfO₂, less this stack's.", "check_against_measurements": "This method missed its check: for six elements, differences between mean shifts were 0.32 V off, where 0.25 was allowed and predicting no change gives 0.44. That supports a large change's direction, and not its size. The other quantities are unchecked. No measured shift was compared for Ce. No measured shift was compared for Sn.", "limits": "There is no silicon channel, gate metal or fixed charge, and the layer was put at the interface by hand. The potentials have no explicit long-range electrostatics. PET-MAD's energies favour large dipoles more than r²SCAN's do, so it probably exaggerates differences between layers. The slab's free faces can set its gap. The melt's height is fixed by an assumed volume for each oxide, which the added thickness mostly repeats.", "note": "This is one small glass. Its step scatters from glass to glass by 0.6 to 1.2 V, depending on the layer, so only the mean of many is a prediction. A state's shares are as the DFT code divides it among the atoms, and another division would give other shares.", "zero_of_the_shifts": "The blank only adds HfO₂ to HfO₂, which should shift nothing, yet its vacuum step lies 0.26 ± 0.05 V from that of the stack with no layer, for an unknown cause. So the zero of these shifts is unsure by about that much, and those from the blank were mostly more negative than the measured ones.", "threshold_shift_of_all_cells_V": {"mean": -0.331, "standard_error": 0.055, "cells": 119, "mean_from_the_stack_with_no_layer": -0.073}, "r2SCAN": {"vacuum_step_hafnia_less_silica_eV": -1.116, "slab_gap_eV": 1.073, "highest_filled_state_shares": {"O": 0.95, "Si": 0.02, "Hf": 0.0, "Ce": 0.01, "Sn": 0.01}, "lowest_empty_state_shares": {"O": 0.05, "Si": 0.0, "Hf": 0.0, "Ce": 0.95, "Sn": 0.0}, "threshold_shift_V": -0.433, "largest_force_left_eV_per_angstrom": 0.095, "dopants": {"Ce": {"effective_coordination_number": 5.33, "oxygen_bond_angstrom": 2.275, "share_of_its_oxygens_on_Si": 0.33, "share_of_its_oxygens_on_Hf": 0.67}, "Sn": {"effective_coordination_number": 5.68, "oxygen_bond_angstrom": 2.065, "share_of_its_oxygens_on_Si": 0.11, "share_of_its_oxygens_on_Hf": 0.79}}, "Si_O_Si_bridges": 44, "oxygens_on_one_Si": 10, "O_O_bonds": 0}, "structure_from_the_learned_potentials": {"cell_angstrom": [10.5, 10.5, 30.0], "elements": "O O Si O O O O O O O Si O O O Si Si O O Si Si O O Si Si O O Si O Si Si O Si Si Si Si Si O Si Si O Si O Si O O O O O Si O O O O O O Si O O O O O O O Si O O Si O O O O O Hf O O Hf O O O O O Hf Hf Hf O Hf O O O O Hf O O O Hf O O Hf Hf O O O O O O O Hf O O O Hf Hf Hf O O O O O O O O Hf O O O Hf Hf Hf O Hf O Hf O O Hf O O O O Hf Hf Hf O O O O O O O O Ce Sn O O Ce O O O Sn Ce O Sn Sn O O O Ce O", "tags": "010111010010110100001001011111000111000000000101000011110111110111111000211212212211112222212211112211211212211121122121221121121222211211221221111111111111111111111111", "positions_angstrom": [[8.918, 8.432, 8.66], [8.504, 2.614, 17.524], [9.775, 1.052, 7.427], [7.225, 9.69, 10.303], [9.565, 9.017, 11.136], [5.48, 0.904, 11.272], [4.837, 8.443, 8.258], [9.612, 6.667, 12.728], [6.283, 1.078, 8.874], [0.777, 1.049, 6.84], [8.229, 6.192, 12.013], [5.702, 6.305, 5.83], [0.386, 0.547, 11.642], [4.511, 6.551, 10.186], [7.134, 6.383, 6.702], [10.023, 9.877, 12.411], [3.78, 4.45, 5.575], [2.109, 9.531, 5.715], [1.842, 8.138, 6.556], [5.511, 2.351, 8.229], [8.859, 10.082, 16.078], [2.535, 3.349, 7.529], [4.111, 5.93, 6.226], [8.379, 3.388, 10.671], [6.579, 3.515, 8.006], [0.208, 8.842, 13.458], [0.29, 1.55, 10.34], [4.528, 4.788, 12.071], [10.158, 7.455, 14.24], [8.379, 8.572, 10.172], [4.159, 5.885, 7.85], [8.142, 3.76, 7.728], [2.794, 3.078, 9.098], [8.1, 0.211, 14.762], [3.498, 5.502, 10.994], [5.083, 9.829, 14.296], [8.94, 2.442, 7.127], [2.239, 0.499, 6.413], [9.228, 8.556, 7.07], [8.087, 7.658, 6.3], [5.133, 6.892, 8.693], [8.111, 5.044, 6.703], [3.501, 2.99, 6.264], [4.367, 2.756, 9.298], [4.866, 2.257, 6.754], [10.105, 2.905, 10.937], [2.849, 6.98, 5.907], [9.968, 3.408, 14.044], [3.508, 9.333, 8.588], [3.264, 0.193, 7.694], [6.653, 6.576, 8.245], [2.259, 8.384, 8.125], [7.836, 7.16, 10.778], [3.002, 4.268, 18.659], [8.584, 5.388, 20.92], [4.214, 10.442, 11.582], [0.204, 7.961, 6.613], [2.673, 4.464, 10.015], [7.983, 1.752, 10.783], [6.869, 5.728, 12.779], [5.188, 9.674, 17.639], [8.804, 0.022, 13.31], [8.663, 4.085, 9.239], [6.792, 0.75, 10.364], [3.638, 9.748, 10.181], [8.864, 4.729, 11.604], [6.095, 4.341, 12.241], [1.758, 1.998, 9.74], [4.728, 0.91, 14.554], [9.102, 10.183, 6.818], [2.8, 1.732, 5.482], [9.939, 0.973, 9.047], [10.433, 8.125, 24.091], [1.571, 8.066, 20.152], [0.612, 2.69, 19.482], [6.933, 2.877, 24.094], [1.658, 5.304, 20.881], [1.686, 4.17, 24.466], [3.433, 1.402, 22.704], [6.421, 4.678, 15.578], [10.432, 9.376, 22.508], [3.433, 2.876, 24.092], [2.87, 1.69, 14.104], [9.266, 1.476, 18.87], [9.287, 5.014, 16.3], [3.461, 5.616, 19.967], [8.683, 1.731, 24.518], [3.433, 6.652, 22.706], [6.934, 6.652, 22.706], [8.682, 9.42, 24.466], [8.684, 5.539, 22.993], [3.03, 6.397, 16.164], [10.434, 6.654, 22.702], [1.682, 1.729, 24.516], [0.694, 9.955, 16.61], [8.831, 0.2, 20.824], [10.251, 10.011, 18.567], [9.745, 3.059, 16.032], [3.433, 8.126, 24.093], [5.183, 1.73, 24.517], [8.721, 2.97, 20.221], [8.578, 7.345, 14.773], [10.433, 1.403, 22.705], [2.305, 9.112, 17.487], [0.306, 1.541, 17.213], [5.184, 6.98, 24.518], [5.971, 2.793, 15.26], [6.932, 9.375, 22.509], [10.432, 4.127, 22.511], [1.656, 0.616, 15.217], [7.166, 9.067, 17.207], [7.17, 9.544, 20.407], [6.934, 8.124, 24.093], [5.267, 10.302, 20.599], [8.571, 7.445, 17.405], [5.179, 4.17, 24.466], [8.68, 4.172, 24.468], [6.803, 8.144, 19.074], [6.933, 1.402, 22.706], [7.393, 0.217, 18.648], [8.686, 6.979, 24.518], [5.183, 0.289, 22.993], [5.583, 2.129, 17.069], [1.582, 0.07, 20.847], [3.433, 4.126, 22.508], [10.363, 4.338, 20.394], [5.318, 1.148, 18.65], [1.682, 0.29, 22.99], [5.229, 5.301, 20.838], [5.183, 5.54, 22.994], [5.182, 9.42, 24.466], [8.682, 0.291, 22.993], [6.933, 4.125, 22.51], [3.869, 3.292, 15.145], [2.0, 2.641, 18.074], [1.681, 9.42, 24.464], [1.121, 3.902, 16.59], [3.26, 1.187, 18.645], [3.433, 9.374, 22.509], [10.433, 2.876, 24.094], [0.006, 9.243, 20.428], [1.682, 5.54, 22.994], [1.682, 6.979, 24.518], [6.751, 3.877, 10.86], [0.313, 8.082, 15.818], [3.08, 0.799, 12.344], [0.742, 6.113, 14.462], [6.674, 9.818, 14.877], [4.142, 8.801, 15.073], [8.835, 8.098, 20.53], [3.256, 5.206, 14.355], [4.051, 8.049, 16.925], [3.853, 7.273, 18.888], [2.127, 3.472, 13.374], [0.396, 4.537, 12.64], [10.221, 5.735, 18.905], [5.797, 2.494, 19.98], [4.877, 9.436, 12.715], [8.314, 6.648, 19.249], [3.136, 9.416, 19.892], [6.049, 3.165, 13.288], [7.603, 6.14, 16.055], [6.911, 4.033, 20.331], [7.843, 1.786, 15.042], [2.408, 5.991, 12.102], [7.124, 5.188, 18.686], [0.708, 6.118, 16.854], [6.08, 7.466, 16.479]]}, "structure_after_r2SCAN": {"cell_angstrom": [10.5, 10.5, 30.0], "elements": "O O Si O O O O O O O Si O O O Si Si O O Si Si O O Si Si O O Si O Si Si O Si Si Si Si Si O Si Si O Si O Si O O O O O Si O O O O O O Si O O O O O O O Si O O Si O O O O O Hf O O Hf O O O O O Hf Hf Hf O Hf O O O O Hf O O O Hf O O Hf Hf O O O O O O O Hf O O O Hf Hf Hf O O O O O O O O Hf O O O Hf Hf Hf O Hf O Hf O O Hf O O O O Hf Hf Hf O O O O O O O O Ce Sn O O Ce O O O Sn Ce O Sn Sn O O O Ce O", "tags": "010111010010110100001001011111000111000000000101000011110111110111111000211212212211112222212211112211211212211121122121221121121222211211221221111111111111111111111111", "positions_angstrom": [[8.918, 8.432, 8.66], [8.786, 2.737, 17.34], [9.775, 1.052, 7.427], [7.288, 9.714, 10.334], [9.668, 8.973, 11.073], [5.503, 0.921, 11.256], [4.837, 8.443, 8.258], [9.66, 6.638, 12.704], [6.283, 1.078, 8.874], [0.777, 1.049, 6.84], [8.243, 6.197, 12.014], [5.702, 6.305, 5.83], [0.461, 0.536, 11.574], [4.529, 6.553, 10.184], [7.134, 6.383, 6.702], [10.132, 9.848, 12.328], [3.78, 4.45, 5.575], [2.109, 9.531, 5.715], [1.842, 8.138, 6.556], [5.511, 2.351, 8.229], [9.073, 10.156, 15.955], [2.535, 3.349, 7.529], [4.111, 5.93, 6.226], [8.362, 3.402, 10.665], [6.579, 3.515, 8.006], [0.337, 8.82, 13.364], [0.305, 1.562, 10.313], [4.519, 4.765, 12.028], [10.297, 7.459, 14.191], [8.418, 8.578, 10.172], [4.159, 5.885, 7.85], [8.142, 3.76, 7.728], [2.794, 3.078, 9.098], [8.254, 0.233, 14.657], [3.511, 5.506, 10.954], [5.252, 9.864, 14.221], [8.94, 2.442, 7.127], [2.239, 0.499, 6.413], [9.228, 8.556, 7.07], [8.087, 7.658, 6.3], [5.133, 6.892, 8.693], [8.111, 5.044, 6.703], [3.501, 2.99, 6.264], [4.367, 2.756, 9.298], [4.866, 2.257, 6.754], [10.121, 2.916, 10.916], [2.849, 6.98, 5.907], [10.073, 3.497, 14.001], [3.508, 9.333, 8.588], [3.264, 0.193, 7.694], [6.653, 6.576, 8.245], [2.259, 8.384, 8.125], [7.88, 7.169, 10.778], [3.411, 4.337, 18.551], [8.944, 5.624, 20.776], [4.257, 10.434, 11.55], [0.204, 7.961, 6.613], [2.656, 4.467, 10.006], [7.981, 1.784, 10.798], [6.834, 5.784, 12.712], [5.445, 9.794, 17.604], [8.917, 0.004, 13.202], [8.663, 4.085, 9.239], [6.816, 0.761, 10.358], [3.65, 9.737, 10.176], [8.835, 4.704, 11.638], [6.106, 4.382, 12.164], [1.77, 2.0, 9.726], [4.899, 0.944, 14.455], [9.102, 10.183, 6.818], [2.8, 1.732, 5.482], [9.939, 0.973, 9.047], [10.837, 8.414, 23.95], [1.929, 8.332, 20.065], [0.981, 2.921, 19.326], [7.337, 3.167, 23.953], [2.056, 5.525, 20.737], [2.09, 4.46, 24.324], [3.837, 1.691, 22.563], [6.9, 4.681, 15.514], [10.836, 9.666, 22.367], [3.837, 3.165, 23.951], [3.084, 1.78, 14.003], [9.592, 1.675, 18.724], [9.682, 5.174, 16.36], [3.86, 5.68, 19.856], [9.087, 2.021, 24.377], [3.837, 6.942, 22.565], [7.338, 6.941, 22.564], [9.086, 9.71, 24.325], [9.088, 5.829, 22.852], [3.255, 6.484, 16.11], [10.838, 6.944, 22.561], [2.086, 2.019, 24.375], [0.941, 10.058, 16.503], [9.211, 0.493, 20.665], [10.55, 10.2, 18.431], [10.127, 3.257, 15.966], [3.837, 8.416, 23.952], [5.587, 2.019, 24.376], [9.09, 3.234, 20.029], [8.774, 7.309, 14.817], [10.837, 1.693, 22.564], [2.538, 9.198, 17.362], [0.636, 1.71, 17.106], [5.588, 7.269, 24.377], [6.252, 2.896, 15.149], [7.336, 9.665, 22.368], [10.836, 4.416, 22.37], [1.891, 0.723, 15.122], [7.426, 9.186, 17.119], [7.54, 9.815, 20.292], [7.338, 8.414, 23.952], [5.636, 10.572, 20.497], [8.899, 7.694, 17.376], [5.583, 4.46, 24.325], [9.084, 4.461, 24.327], [7.13, 8.333, 19.078], [7.337, 1.692, 22.565], [7.687, 0.41, 18.489], [9.09, 7.269, 24.377], [5.587, 0.579, 22.852], [5.578, 2.309, 16.903], [1.968, 0.335, 20.707], [3.837, 4.416, 22.367], [10.765, 4.553, 20.268], [5.645, 1.346, 18.511], [2.086, 0.58, 22.849], [5.692, 5.538, 20.674], [5.587, 5.83, 22.852], [5.586, 9.71, 24.325], [9.086, 0.58, 22.852], [7.337, 4.414, 22.369], [4.096, 3.463, 14.961], [2.379, 2.761, 17.937], [2.085, 9.71, 24.323], [1.522, 4.068, 16.445], [3.58, 1.286, 18.615], [3.837, 9.664, 22.368], [10.837, 3.165, 23.953], [0.391, 9.522, 20.308], [2.086, 5.83, 22.852], [2.086, 7.269, 24.377], [6.735, 3.925, 10.773], [0.55, 8.168, 15.722], [3.133, 0.814, 12.293], [0.937, 6.167, 14.359], [6.846, 9.821, 14.788], [4.36, 8.82, 15.03], [9.219, 8.388, 20.488], [3.273, 5.267, 14.266], [4.315, 8.143, 16.885], [4.111, 7.35, 18.794], [2.191, 3.539, 13.348], [0.451, 4.574, 12.496], [10.615, 6.013, 18.856], [6.196, 2.763, 19.744], [4.954, 9.43, 12.661], [8.715, 6.941, 19.218], [3.541, 9.624, 19.838], [6.148, 3.193, 13.19], [7.878, 6.168, 16.269], [7.31, 4.288, 20.161], [7.945, 1.783, 14.911], [2.428, 6.04, 12.038], [7.592, 5.463, 18.454], [1.036, 6.325, 16.823], [6.338, 7.528, 16.524]]}, "run_times": ["melt and quench of 2 cells with the learned potential PET-MAD, 64 runs (168 atoms): 2,200 to 5,643 s each on 4 vCPUs (AMD EPYC, Intel Xeon).", "r²SCAN relaxation, 127 runs (168 atoms): 482 to 7,716 s each on 16 vCPUs (AMD EPYC, Intel Xeon).", "HSE06 single point, 4 runs (168 atoms): 494 to 1,278 s each on 16 vCPUs (AMD EPYC, Intel Xeon)."]}